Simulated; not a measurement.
{"subject": "A step of wet etching: the Ge–Ge bond of Ge(GeH₃)₂(OH)–GeH₃, attacked in water by F⁻, with 3 further water molecules", "context": "The cluster is a free molecule that stands for one site of germanium, with no lattice to hold it. The etchant is met in ammonium fluoride and buffered HF. Clusters and etchants are crossed systematically, so this needn't be a workable etch, and one step's rate isn't a film's etch rate.", "cluster_smiles": "[OH][Ge:1]([GeH3])([GeH3])[GeH3:2]", "etchant_smiles": "[F-:3]", "numbered_atoms": "1 is the centre, 2 leaves it, and 3 or an atom like it attacks. Protons on N, O, S and halogens are free to move, so the names are of the starting forms.", "total_charge": -1, "method": {"search": "A learned potential (OrbMol-v2), with a correction for the solvent that we fitted to DFT, searched at random for the complexes, intermediates and saddles, with protons passing directly or by way of the other molecules. It kept only paths on which the named etchant breaks the named bond, though a water may bind the centre too, and which leave the cluster's other bonds whole. So an attack by another of the molecules, on another bond or on a capping group may be faster. Most of that search ran on a quicker network that we taught to copy the potential, which then refined the lowest. All structures are closed shells, so no path by way of radicals, or of the solid's own electrons and holes, was searched.", "structures_and_vibrations": "B3LYP-D4 in PySCF, in a C-PCM continuum of water with SMD's radii (but at least 2 Å for metals), then converged the lowest candidates, followed each saddle downhill to both its ends by relaxations in short steps, and gave the vibrations, by differences of its forces. Its basis is def2-SVP on H to F, and def2-TZVP on heavier atoms without the main groups' f functions, with diffuse functions on N, chalcogens and halogens. Every structure, vibration and energy here is from DFT or beyond. ", "energies": "Final energies are single points by PySCF, in the def2-TZVPD basis with density fitting, in SMD's continuum of water at 25 °C, with SMD18's radii for Br and I and at least 2 Å for each metal. Elements past Kr have def2's scalar-relativistic core potentials, and there is no other relativity, no spin–orbit coupling and no counterpoise correction. The second continuum is C-PCM, with 1.2 times the van der Waals radii (1.32 Å for H, and at least 2.4 Å for metals) and no surface tensions. The values in a vacuum are on the same structures. There most ions with two or more negative charges don't bind their last electrons, which only the basis holds in. CCSD(T) is a composite estimate of its basis limit in a vacuum, with ωB97M-V's solvation energy added: Hartree–Fock in quadruple zeta, MP2's correlation extrapolated from triple and quadruple zeta (both by PySCF), and Psi4's DLPNO-CCSD(T) less its local MP2 in triple zeta, with its normal cut-offs, but for a tight one on pairs and looser ones on triples. The bases are jun-cc-pV(n+d)Z for H, B to F and Al to Cl, cc-pwCVnZ for the d block, and aug-cc-pwCVnZ less its highest diffuse shell for the heavier p block, with core potentials from Cu on. The d block's outer cores and the heavier p block's d shells are correlated, and other cores are frozen. On 14 small reactions of ours, the local approximation was 0.014 eV (0.6% of their mean size) from canonical CCSD(T) on average, and at most 0.04 eV (3%), and bound every complex a little too weakly. ωB97M-V was repeated in def2-QZVPPD, as a check of the basis. Psi4 repeated ωB97M-V as a second code, with PCMSolver's IEF-PCM on the same spheres, in the median of five tilings. It began from PySCF's orbitals in a small basis, and took from PySCF SMD's surface tensions and any core potentials' integrals.", "charges_and_bond_orders": "Charges, Wiberg's bond orders (both in intrinsic atomic orbitals) and frontier levels are ωB97M-V's in SMD. Atoms are numbered by their lines in that point's own structure, and angles are in degrees.", "free_energies": "A free energy adds to each method's energy the zero-point and thermal terms of a rigid rotor and harmonic oscillator, with Grimme's free-rotor entropy for soft modes, at 1 mol/L. Each state is the lowest arrangement that was found for it, with no symmetry number or entropy of conformers, so values are for one bond. Changes of conformer and of hydrogen bonds, the moves of protons away from an intermediate's centre or within the reactants' and products' complexes, and a metal's uptake of water are all taken to be fast.", "barriers_and_rates": "The barrier is the largest rise in free energy along the path, from the separate reactants, their complex, or any intermediate that is reached before that rise's top. B3LYP-D4, with estimated thermal terms, judges which minima off the path are so reached. But where such a minimum seemed deep enough to raise the barrier, and its way in lay within about 30 kJ/mol of that top, ωB97M-V at 25 °C settles it for all methods. Every method's barrier is along the path that is lowest by ωB97M-V, which needn't be its own lowest. Rates are Eyring's, with no tunnelling or recrossing. The continuum is that of pure water at 25 °C at every temperature, which is a rough stand-in for a hot or concentrated bath, and its own entropy is counted in the energy. Bringing molecules together costs a gas's entropy here, so a barrier from the separate reactants probably grows too fast with temperature, by roughly 15 kJ/mol in 100 K, and these rates give no reliable activation energy."}, "known_errors": "These calculations missed their check against measurements, in every method. On 31 measured rates of molecules in water, ωB97M-V's barriers are 13 kJ/mol (17%) off on average, which is over a hundredfold in rate. It orders 49 of 53 clearly different pairs of molecules' rates rightly, but its differences are about as far off as the measured ones are large. Against 19 etch rates of Si, Ge and their compounds, each taken as one site's barrier, it's 27 kJ/mol (30%) off, and orders only 16 of 21 clear pairs rightly, so it doesn't predict selectivities. Its 22 activation energies are 30 kJ/mol (51%) too low on average. No molecule tested an oxidation, fluoride's attack on Si, or any bond of Si or Ge but Si–O, and nothing tested HfO₂, ZrO₂, a low-k film or any III–V compound but AlN. For bonds of Ge, ωB97M-V rightly makes SiGe slower than Si in TMAH, but with a barrier 40 kJ/mol (46%) too high. That of Ge in H₂O₂ is 57 (83%) too high, which wrongly makes it slower than Si there, though it really etches far faster. In our own tests, three new searches in place of the one, with an earlier and less thorough way of following them up, moved 102 barriers by 4 kJ/mol (6%) on average, 13 of them by over 10, and by at most 26. Converging and vibrating the structures again in a triple-zeta basis on every atom moved 21 smaller cases' barriers by 1.2 kJ/mol (1.4%) on average, and by at most 4. The forces leave out the grid's response. Adding it, on a finer grid, moved 34 structures' free energies by 0.3 kJ/mol on average (0.4% of a typical barrier), and by at most 3.", "separate_reactants": {"about": "The zero of every level is the cluster alone at 1 mol/L, and the etchant together with its waters at 1 mol/L, each in the continuum.", "cluster": {"centre": "Ge2", "centre's_charge": 0.46, "centre's_neighbours": [{"atoms": "Ge2–Ge5", "group": "GeH₃, which leaves", "length_ang": 2.448, "bond_order": 0.95, "charge": 0.26}, {"atoms": "Ge2–O1", "group": "OH", "length_ang": 1.853, "bond_order": 0.73, "charge": -0.89, "hydrogen_bonds_accepted": 0, "angle_from_the_leaving_atom": 108}, {"atoms": "Ge2–Ge3", "group": "GeH₃", "length_ang": 2.44, "bond_order": 0.97, "charge": 0.28, "angle_from_the_leaving_atom": 113}, {"atoms": "Ge2–Ge4", "group": "GeH₃", "length_ang": 2.448, "bond_order": 0.95, "charge": 0.26, "angle_from_the_leaving_atom": 112}], "highest_filled_eV": -8.948, "lowest_empty_eV": 0.971}, "etchant_with_its_waters": {"molecules": "F⁻ + 3 H₂O", "highest_filled_eV": -11.043, "imaginary_modes_counted_as_real_per_cm": ["44i"]}}, "mechanism": "direct: no adduct of the new group was found to lie on the path", "lowest_path_found": [{"point": "the reactants' complex", "molecules": "Ge₄H₁₀O + F⁻ + 3 H₂O", "free_energy_at_25_C_kJ_per_mol": {"ωB97M-V": 27.3, "PBE0-D3(BJ)": 24.5, "r²SCAN-D4": 21.9, "LC-ωPBE-D3(BJ)": 29.3, "ωB97M-V in C-PCM": 28.9}, "energy_without_thermal_terms_by_ωB97M-V_kJ_per_mol": -44.4, "centre": "Ge2", "centre's_charge": 0.45, "centre's_neighbours": [{"atoms": "Ge2–Ge5", "group": "GeH₃, which leaves", "length_ang": 2.448, "bond_order": 0.95, "charge": 0.24}, {"atoms": "Ge2–O1", "group": "OH", "length_ang": 1.838, "bond_order": 0.75, "charge": -0.88, "hydrogen_bonds_accepted": 1, "angle_from_the_leaving_atom": 109}, {"atoms": "Ge2–Ge3", "group": "GeH₃", "length_ang": 2.441, "bond_order": 0.97, "charge": 0.27, "angle_from_the_leaving_atom": 112}, {"atoms": "Ge2–Ge4", "group": "GeH₃", "length_ang": 2.448, "bond_order": 0.95, "charge": 0.27, "angle_from_the_leaving_atom": 112}], "imaginary_modes_counted_as_real_per_cm": ["73i"]}, {"point": "held point 1", "what": "No lower saddle was found for this part, in which Ge2–F6 forms and Ge2–Ge5 breaks. In its place this is the structure relaxed with Ge2–Ge5 held apart, from which DFT falls to the bonded side when it's let go.", "force_left_on_that_bond_eV_per_ang": 0.03, "free_energy_at_25_C_kJ_per_mol": {"ωB97M-V": 115.3, "PBE0-D3(BJ)": 121.9, "r²SCAN-D4": 113.9, "LC-ωPBE-D3(BJ)": 139.7, "ωB97M-V in C-PCM": 105.1}, "energy_without_thermal_terms_by_ωB97M-V_kJ_per_mol": 46.2, "centre": "Ge2", "centre's_charge": 0.97, "centre's_neighbours": [{"atoms": "Ge2–Ge5", "group": "GeH₃, which leaves", "length_ang": 3.999, "bond_order": 0.04, "charge": -0.41}, {"atoms": "Ge2–O1", "group": "OH", "length_ang": 1.819, "bond_order": 0.74, "charge": -0.86, "hydrogen_bonds_accepted": 1, "angle_from_the_leaving_atom": 96}, {"atoms": "Ge2–Ge3", "group": "GeH₃", "length_ang": 2.456, "bond_order": 0.92, "charge": 0.26, "angle_from_the_leaving_atom": 74}, {"atoms": "Ge2–Ge4", "group": "GeH₃", "length_ang": 2.454, "bond_order": 0.93, "charge": 0.27, "angle_from_the_leaving_atom": 69}, {"atoms": "Ge2–F6", "group": "F", "length_ang": 1.822, "bond_order": 0.58, "charge": -0.61, "hydrogen_bonds_accepted": 0, "angle_from_the_leaving_atom": 168}]}, {"point": "intermediate 1", "what": "an intermediate with the bond broken and a new group on the centre", "molecules": "Ge₃H₇OF + GeH₃⁻ + 3 H₂O", "free_energy_at_25_C_kJ_per_mol": {"ωB97M-V": 107.6, "PBE0-D3(BJ)": 116.1, "r²SCAN-D4": 108.5, "LC-ωPBE-D3(BJ)": 132.0, "ωB97M-V in C-PCM": 98.7}, "energy_without_thermal_terms_by_ωB97M-V_kJ_per_mol": 40.2, "centre": "Ge2", "centre's_charge": 0.95, "centre's_neighbours": [{"atoms": "Ge2–Ge5", "group": "GeH₃, which leaves", "length_ang": 4.19, "bond_order": 0, "charge": -0.42}, {"atoms": "Ge2–O1", "group": "OH", "length_ang": 1.814, "bond_order": 0.78, "charge": -0.86, "hydrogen_bonds_accepted": 1, "angle_from_the_leaving_atom": 95}, {"atoms": "Ge2–Ge3", "group": "GeH₃", "length_ang": 2.447, "bond_order": 0.94, "charge": 0.28, "angle_from_the_leaving_atom": 70}, {"atoms": "Ge2–Ge4", "group": "GeH₃", "length_ang": 2.452, "bond_order": 0.93, "charge": 0.26, "angle_from_the_leaving_atom": 71}, {"atoms": "Ge2–F6", "group": "F", "length_ang": 1.829, "bond_order": 0.57, "charge": -0.61, "hydrogen_bonds_accepted": 0, "angle_from_the_leaving_atom": 164}]}, {"point": "saddle 1", "what": "Between the two ends of its descents, H10 moves from O1 to Ge5.", "unstable_mode_per_cm": "1378i", "that_mode_mostly_changes": ["O1–H10", "Ge5–H10"], "free_energy_at_25_C_kJ_per_mol": {"ωB97M-V": 129.8, "PBE0-D3(BJ)": 129.1, "r²SCAN-D4": 112.0, "LC-ωPBE-D3(BJ)": 143.0, "ωB97M-V in C-PCM": 123.1}, "energy_without_thermal_terms_by_ωB97M-V_kJ_per_mol": 81.8, "centre": "Ge2", "centre's_charge": 0.93, "centre's_neighbours": [{"atoms": "Ge2–Ge5", "group": "GeH₄, which leaves", "length_ang": 4.139, "bond_order": 0, "charge": -0.07}, {"atoms": "Ge2–O1", "group": "O", "length_ang": 1.774, "bond_order": 0.88, "charge": -0.89, "hydrogen_bonds_accepted": 3, "angle_from_the_leaving_atom": 43}, {"atoms": "Ge2–Ge3", "group": "GeH₃", "length_ang": 2.45, "bond_order": 0.93, "charge": 0.26, "angle_from_the_leaving_atom": 71}, {"atoms": "Ge2–Ge4", "group": "GeH₃", "length_ang": 2.449, "bond_order": 0.94, "charge": 0.25, "angle_from_the_leaving_atom": 147}, {"atoms": "Ge2–F6", "group": "F", "length_ang": 1.85, "bond_order": 0.53, "charge": -0.6, "hydrogen_bonds_accepted": 1, "angle_from_the_leaving_atom": 101}], "other_changing_bonds": [{"atoms": "O1–H10", "length_ang": 1.3, "bond_order": 0.34}, {"atoms": "Ge5–H10", "length_ang": 1.795, "bond_order": 0.6}]}, {"point": "the products' complex", "molecules": "Ge₃H₆OF⁻ + GeH₄ + 3 H₂O", "free_energy_at_25_C_kJ_per_mol": {"ωB97M-V": 56.1, "PBE0-D3(BJ)": 67.7, "r²SCAN-D4": 52.7, "LC-ωPBE-D3(BJ)": 61.9, "ωB97M-V in C-PCM": 56.1}, "energy_without_thermal_terms_by_ωB97M-V_kJ_per_mol": 4.6, "centre": "Ge2", "centre's_charge": 0.96, "centre's_neighbours": [{"atoms": "Ge2–Ge5", "group": "GeH₄, which leaves", "length_ang": 4.128, "bond_order": 0, "charge": 0.39}, {"atoms": "Ge2–O1", "group": "O", "length_ang": 1.748, "bond_order": 0.96, "charge": -0.96, "hydrogen_bonds_accepted": 3}, {"atoms": "Ge2–Ge3", "group": "GeH₃", "length_ang": 2.455, "bond_order": 0.92, "charge": 0.22}, {"atoms": "Ge2–Ge4", "group": "GeH₃", "length_ang": 2.458, "bond_order": 0.91, "charge": 0.22}, {"atoms": "Ge2–F6", "group": "F", "length_ang": 1.846, "bond_order": 0.53, "charge": -0.63, "hydrogen_bonds_accepted": 0}]}], "barrier": {"at_25_C_kJ_per_mol": {"ωB97M-V": 129.8, "PBE0-D3(BJ)": 129.1, "r²SCAN-D4": 113.9, "LC-ωPBE-D3(BJ)": 143.0, "ωB97M-V in C-PCM": 123.1}, "range_over_the_methods_kJ_per_mol": 29.1, "that_range_as_percent_of_ωB97M-V's_barrier": 22, "by_ωB97M-V_it_runs": "from the separate reactants to saddle 1", "its_parts_by_ωB97M-V_kJ_per_mol": {"energy_in_a_vacuum": -1.6, "the_continuum": 83.4, "zero_point_energy": -8.1, "thermal_enthalpy": -0.6, "minus_T_times_entropy": 56.7}, "the_same_rise_by_the_structures'_B3LYP-D4_kJ_per_mol": 133.0, "the_same_rise_in_repeats_kJ_per_mol": {"ωB97M-V/def2-QZVPPD": 131.9, "ωB97M-V by Psi4": 129.4}}, "rates": [{"celsius": 25, "barrier_by_ωB97M-V_kJ_per_mol": 129.8, "log10_of_the_rate_per_second_with_1_mol_per_L_of_etchant": {"ωB97M-V": -9.9, "PBE0-D3(BJ)": -9.8, "r²SCAN-D4": -7.2, "LC-ωPBE-D3(BJ)": -12.3, "ωB97M-V in C-PCM": -8.8}, "log10_of_the_dilute_rate_constant_from_the_separate_reactants_by_ωB97M-V_L_per_mol_s": -9.9}, {"celsius": 80, "barrier_by_ωB97M-V_kJ_per_mol": 140.3, "log10_of_the_rate_per_second_with_1_mol_per_L_of_etchant": {"ωB97M-V": -7.9, "PBE0-D3(BJ)": -7.8, "r²SCAN-D4": -5.7, "LC-ωPBE-D3(BJ)": -9.8, "ωB97M-V in C-PCM": -6.9}}], "net_reaction": {"about": "That bond's reaction with the neutral reagent, between separate molecules in the continuum with no explicit water, each at 1 mol/L but for water, which is pure. Against eight measured equilibria, ωB97M-V's net reactions are 28 kJ/mol (109%) too favourable for the four in which HF replaces a borate's OH, and 6 (47%) off on average for the rest. Against the NBS tables (Wagman et al., J. Phys. Chem. Ref. Data 11, Suppl. 2, 1982), ωB97M-V in SMD hydrates a lone HF 14 kJ/mol (43%) too weakly, and a water 4 kJ/mol (16%) too strongly, which by itself makes the side with HF too high.", "smiles": "F + [OH][Ge]([GeH3])([GeH3])[GeH3] >> [GeH4] + [OH][Ge]([F])([GeH3])[GeH3]", "free_energy_at_25_C_kJ_per_mol": {"ωB97M-V": -46.5, "PBE0-D3(BJ)": -30.5, "r²SCAN-D4": -45.5, "LC-ωPBE-D3(BJ)": -39.6, "CCSD(T)": -34.5, "ωB97M-V in C-PCM": -42.4}, "energy_without_thermal_terms_by_ωB97M-V_kJ_per_mol": -36.5}, "other_saddles_or_held_points": {"about": "These are the structures' own B3LYP-D4 energies, with no thermal terms, above the reactants' complex. None is on the paths above.", "list": [{"between": ["an adduct", "an adduct"], "is_a_saddle": true, "energy_kJ_per_mol": 64.2, "changing_bonds_ang": ["O–Ge 2.25", "O–H 1.13", "O–H 1.31"]}, {"between": ["intermediate 1", "an adduct"], "is_a_saddle": false, "energy_kJ_per_mol": 119.5, "changing_bonds_ang": ["Ge–Ge 4.00"]}, {"between": ["the reactants' complex", "an adduct"], "is_a_saddle": true, "energy_kJ_per_mol": 135.0, "changing_bonds_ang": ["O–H 1.05", "Ge–F 2.09", "O–H 1.47", "O–H 1.11", "O–H 1.36"]}]}, "starts_in_the_search": 8657, "series": ["Ge–GeH₃, with OH or GeH₃ on the centre, in which what changes is the number of GeH₃ groups on the centre", "Ge(OH)–GeH₃, with SiH₃ or GeH₃ on the centre, in which what changes is the number of GeH₃ groups on the centre", "M(OH) with three M′H₃ groups, one of which leaves, in which what changes is the elements M and M′", "Ge(GeH₃)₂(OH)–GeH₃ with each etchant"], "structures_ang": {"the separate cluster": ["O 1.808 0.984 -0.810", "Ge 0.306 0.133 -0.140", "Ge 0.783 -2.222 -0.567", "Ge 0.159 0.662 2.246", "Ge -1.631 0.958 -1.389", "H 1.740 1.945 -0.694", "H 2.061 -2.662 0.175", "H -0.398 -3.080 -0.070", "H 0.976 -2.472 -2.077", "H 1.419 0.174 2.992", "H 0.029 2.186 2.452", "H -1.077 -0.023 2.864", "H -1.779 2.484 -1.209", "H -2.918 0.277 -0.878", "H -1.479 0.656 -2.895"], "the reactants' complex": ["O 0.681 1.262 0.565", "Ge 0.510 -0.541 0.879", "Ge 0.269 -0.659 3.305", "Ge 2.551 -1.665 0.126", "Ge -1.486 -1.364 -0.274", "F 0.322 1.869 -1.924", "O 1.140 -0.089 -3.411", "O -1.782 2.461 1.083", "O -2.237 2.124 -1.694", "H 0.592 1.476 -0.410", "H 1.502 -0.054 4.009", "H 0.127 -2.129 3.748", "H -0.984 0.116 3.765", "H 2.615 -3.086 0.726", "H 2.611 -1.800 -1.412", "H 3.800 -0.882 0.586", "H -1.586 -2.894 -0.085", "H -2.763 -0.721 0.305", "H -1.431 -1.066 -1.785", "H 0.826 0.659 -2.829", "H 1.557 -0.714 -2.799", "H -2.086 2.385 0.152", "H -0.882 2.063 1.039", "H -1.251 2.006 -1.829", "H -2.614 1.244 -1.837"], "held point 1": ["O -0.627 -1.081 -1.477", "Ge 0.712 -1.473 -0.309", "Ge -0.006 -1.067 2.004", "Ge 2.909 -0.945 -1.267", "Ge 1.707 2.321 0.472", "F 0.575 -3.282 -0.480", "O -1.022 1.603 -1.470", "O -3.044 -1.476 -0.257", "O -3.112 1.211 0.355", "H -2.715 1.284 1.237", "H 1.228 -1.009 2.921", "H -0.909 -2.242 2.427", "H -0.790 0.251 2.089", "H 2.721 -0.002 -2.466", "H 3.800 -0.289 -0.201", "H 3.552 -2.266 -1.740", "H 2.324 1.581 1.749", "H 1.355 3.669 1.266", "H 3.121 2.851 -0.063", "H -0.747 -0.095 -1.562", "H -0.216 1.814 -0.929", "H -2.191 -1.427 -0.759", "H -3.710 -1.740 -0.909", "H -3.158 0.238 0.185", "H -1.758 1.571 -0.815"], "intermediate 1": ["O -0.568 1.629 -0.996", "Ge -0.669 1.400 0.800", "Ge -2.940 0.616 1.265", "Ge 1.436 0.514 1.693", "Ge -0.768 -2.786 0.623", "F -0.670 3.137 1.373", "O -0.463 -0.917 -2.207", "O 2.270 -0.695 -2.189", "O 2.037 1.998 -1.736", "H 0.360 1.840 -1.282", "H -3.900 1.796 1.016", "H -3.282 -0.550 0.327", "H -3.032 0.173 2.733", "H 2.498 1.627 1.603", "H 1.229 0.113 3.162", "H 1.875 -0.702 0.864", "H -1.963 -3.716 1.159", "H -0.832 -1.784 1.873", "H 0.388 -3.695 1.267", "H -0.610 -1.532 -1.439", "H -0.613 -0.024 -1.823", "H 1.290 -0.851 -2.218", "H 2.554 -1.095 -1.352", "H 2.158 2.461 -2.578", "H 2.217 1.044 -1.936"], "saddle 1": ["O 0.152 -0.083 -0.723", "Ge -0.343 0.317 0.933", "Ge -0.396 2.731 1.344", "Ge 0.682 -1.257 2.506", "Ge -0.087 2.288 -2.698", "F -2.136 -0.138 0.955", "O -0.362 -2.612 -1.446", "O -2.288 -2.921 0.556", "O 2.758 -0.909 -0.689", "H 0.047 0.903 -1.564", "H 1.002 3.318 1.078", "H -0.785 2.987 2.813", "H -1.425 3.401 0.416", "H -0.307 -1.593 3.637", "H 1.073 -2.542 1.754", "H 1.945 -0.612 3.107", "H 0.715 3.588 -2.326", "H -1.525 2.891 -2.908", "H 0.364 2.088 -4.192", "H 0.459 -3.098 -1.281", "H -1.604 -2.914 -0.153", "H -0.151 -1.666 -1.199", "H -2.369 -1.978 0.789", "H 2.767 -1.589 0.001", "H 1.817 -0.598 -0.710"], "the products' complex": ["O -0.966 -0.059 0.687", "Ge 0.080 -1.358 0.164", "Ge -0.395 -2.125 -2.119", "Ge 2.426 -1.149 0.868", "Ge 1.305 2.381 -1.084", "F -0.482 -2.804 1.166", "O -3.203 -0.676 1.980", "O -0.130 1.622 2.525", "O -2.414 1.039 -1.230", "H 2.204 3.281 -1.954", "H 0.426 -3.394 -2.429", "H -0.029 -1.041 -3.149", "H -1.894 -2.461 -2.259", "H 2.971 -2.548 1.228", "H 3.279 -0.574 -0.279", "H 2.556 -0.232 2.099", "H 1.132 1.017 -1.768", "H 1.963 2.190 0.292", "H -0.068 3.052 -0.911", "H 0.641 2.062 2.139", "H -2.931 -1.078 2.817", "H -0.424 0.971 1.813", "H -1.850 0.621 -0.509", "H -1.854 1.742 -1.590", "H -2.344 -0.479 1.502"]}, "run_times": ["search by a learned potential (OrbMol-v2) plus a model of solvation (25 atoms): 846 s on 32 vCPUs (AMD EPYC).", "convergence of saddles, with the descents to their ends, by B3LYP-D4 in C-PCM water, in PySCF, 6 runs (25 atoms): 394 to 2,373 s each on 8 vCPUs (AMD EPYC, Intel Xeon).", "relaxation of the lowest candidates by B3LYP-D4 in C-PCM water, in PySCF, 5 runs (15 to 25 atoms): 80 to 808 s each on 8 vCPUs (AMD EPYC, Intel Xeon).", "vibrations by B3LYP-D4 in C-PCM water, in PySCF, 5 runs (25 atoms): 556 to 685 s each on 32 vCPUs (AMD EPYC, Intel Xeon).", "search by a learned potential (OrbMol-v2) plus a model of solvation, 3 runs (10 to 15 atoms): 31 to 170 s each on 16 vCPUs (AMD EPYC, Intel Xeon).", "vibrations by B3LYP-D4 in C-PCM water, in PySCF, 2 runs (12 to 15 atoms): 124 to 257 s each on 16 vCPUs (AMD EPYC).", "relaxation of the lowest candidates by B3LYP-D4 in C-PCM water, in PySCF, 4 runs (2 to 12 atoms): 12 to 149 s each on 4 vCPUs (AMD EPYC, Intel Xeon).", "vibrations by B3LYP-D4 in C-PCM water, in PySCF, 3 runs (2 to 10 atoms): 7 to 75 s each on 4 vCPUs (AMD EPYC, Intel Xeon).", "search by a learned potential (OrbMol-v2) plus a model of solvation, 2 runs (2 to 5 atoms): 11 to 15 s each on 4 vCPUs (AMD EPYC).", "def2-TZVPD single points in PySCF, in four functionals in SMD water, and in ωB97M-V also in C-PCM and a vacuum, 5 runs (25 atoms): 500 to 630 s each on 8 vCPUs (AMD EPYC, Intel Xeon).", "ωB97M-V/def2-QZVPPD single point in SMD water, in PySCF, 5 runs (25 atoms): 293 to 446 s each on 16 vCPUs (AMD EPYC, Intel Xeon).", "def2-TZVPD single points in PySCF, in four functionals in SMD water, and in ωB97M-V also in C-PCM and a vacuum, 5 runs (2 to 15 atoms): 11 to 275 s each on 4 vCPUs (AMD EPYC, Intel Xeon).", "ωB97M-V/def2-QZVPPD single point in SMD water, in PySCF (15 atoms): 190 s on 8 vCPUs (Intel Xeon).", "ωB97M-V/def2-QZVPPD single point in SMD water, in PySCF (10 atoms): 50 s on 4 vCPUs (AMD EPYC)."]}